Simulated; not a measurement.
{"formula": "HfTaSnC", "space_group": "P-3m1", "property": "Bader charges", "method": {"name": "r²SCAN, with Bader's analysis of the density", "program": "our DFT code", "known_error": "In our tests on over 100 crystals, our DFT code's and VASP's mean charges of an element differed by 0.01 e in the median, and by about 0.3 e at most, in perchlorates, where our DFT code's match a calculation with all the electrons."}, "notes": ["Sites are numbered by element in the order of the structure's list, and are given only where an element's atoms differ by 0.05 e or more.", "A Bader charge is not an oxidation state: in a salt it's usually smaller, and in an alloy it also counts how the atoms share the space.", "Our own script averages the atoms' charges, and gives any maximum of the density on a bond between two like atoms of a non-metal or metalloid to those atoms.", "Electrons between the atoms, as in an electride, count as an atom's unless the density has a maximum there.", "The values leave out spin–orbit coupling.", "The remaining notes are on the crystal's structure and ground state.", "r²SCAN puts grey tin, the reference for Sn, about 0.1 eV per atom too far below white tin, the metal (against the real difference in Mehl et al., arXiv:2010.07168). So a metal's formation energy can be about 0.1 eV too high for each Sn atom, as our fit to measured intermetallics also finds, with a wide scatter. That changes its energy above the hull only where elemental Sn is a competing phase."], "structure": {"cell": {"a": 3.295, "c": 14.004}, "sites": [["Hf", "2d", "1/3", "2/3", 0.0885], ["Ta", "2d", "1/3", "2/3", 0.4206], ["Sn", "2d", "1/3", "2/3", 0.7417], ["C", "1a", 0, 0, 0], ["C", "1b", 0, 0, 0.5]], "relaxed_in": "r²SCAN", "starting_structure": "a calculated one from the Open Quantum Materials Database"}, "values": {"mean_charges_e": {"Hf": 1.63, "Ta": 1.36, "Sn": -0.84, "C": -2.15}, "charges_of_unlike_sites_e": {"C1": -2.26, "C2": -2.03}, "mean_basin_volumes_Å3": {"Hf": 13.6, "Ta": 14.0, "Sn": 25.4, "C": 12.8}}, "ground_state": {"method": "r²SCAN", "program": "our DFT code", "energy_above_hull_meV_per_atom": 71, "magnetic_order": "none"}, "run_times": {"this_property": ["Our DFT code, r²SCAN single point with Bader charges (8 atoms, 900 k-points): 22 s on 4 vCPUs (AMD EPYC)."]}}